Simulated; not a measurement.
{"formula": "Tl3CeF7", "space_group": "Cm", "property": "effective masses", "method": {"name": "r²SCAN without spin–orbit coupling or phonons, as the bare bands' conductivity masses, averaged over each edge's carriers at 300 K", "program": "The DFT code and BoltzTraP2 26.3.1"}, "notes": ["A carrier's mass is the harmonic mean over directions.", "The distance to the next band is the least at one k-point, among the states within 0.1 eV of the edge.", "A density-of-states mass gives the effective density of states at 300 K, and can lie under the conductivity mass where a band isn't parabolic.", "Spin–orbit coupling on its heavy atoms can change the masses markedly.", "Values are capped at 50 mₑ. A heavier mass is only rough, and the interpolation's noise can make it far too light.", "Coordinates of k are in the reciprocal axes of the conventional cell.", "The remaining notes are on the crystal's structure and ground state.", "Without spin–orbit coupling, the gap in r²SCAN of a halide of Tl or Pb is typically about 10% too narrow.", "With spin–orbit coupling a gap in r²SCAN is usually too narrow, so it needn't be nearer the real one than the gap without."], "caution": "Some of these results are doubtful; see the notes after them.", "structure": {"cell": {"a": 8.469, "b": 8.418, "c": 7.039, "beta": 118.34}, "sites": [["Tl", "2a", 0, 0, 0], ["Tl", "4b", 0.0114, 0.2478, 0.4747], ["Ce", "2a", 0.4594, 0, 0.9393], ["F", "2a", 0.1537, 0, 0.7662], ["F", "2a", 0.3745, 0, 0.1943], ["F", "2a", 0.6051, 0, 0.7441], ["F", "4b", 0.1483, 0.326, 0.1605], ["F", "4b", 0.3731, 0.2278, 0.7479]], "relaxed_in": "r²SCAN", "starting_structure": "a calculated one from the Alexandria database"}, "values": {"electron_mass_mₑ": "over 50", "electron_masses_by_direction_mₑ": {"at 5° from the normal to the ab plane": "over 50", "along b": "over 50", "at 5° from a": "over 50"}, "electron_density_of_states_mass_mₑ": 42, "effective_density_of_conduction_states_at_300_K_per_cm3": 6.8e+21, "conduction_bottom_at": "Γ", "distance_to_the_next_conduction_band_eV": 0.1, "hole_mass_mₑ": 3.6, "hole_masses_by_direction_mₑ": {"at 8° from c": 1.7, "along b": 5.1, "at 8° from the normal to the bc plane": 14}, "hole_density_of_states_mass_mₑ": 6.9, "effective_density_of_valence_states_at_300_K_per_cm3": 4.5e+20, "valence_top_at": "zone-boundary point k = (0.5, 0.5, 0)", "distance_to_the_next_valence_band_eV": 0.03}, "ground_state": {"method": "r²SCAN", "program": "dft", "energy_above_hull_meV_per_atom": 0, "magnetic_order": "none"}, "notes_on_the_results": {"notes": ["Electrons, whose edge lies at Γ: 580 mₑ at 5° from the normal to the ab plane, 1100 along b and 1800 at 5° from a, with a harmonic mean of 940. Their density-of-states mass, with all bands and valleys, is 42.0 mₑ. At the edge's own wavevector, the next band lies 0.12 eV higher. Among the states within 0.1 eV of the edge, that vertical distance falls to about 0.10 eV.", "With spin–orbit coupling the conduction bottom is at a point near k = (0, 0.5, 0.5), so the electrons' masses may differ from these.", "The conduction band may be cerium's 4f, which r²SCAN misplaces."], "on_the_method": {"known_error": "We have no test on bands as narrow as its electrons' and holes', whose masses depend strongly on the functional, and whose real carriers often hop as small polarons."}}, "run_times": {"this_property": ["r²SCAN single point with band energies (11 atoms, 45 k-points, bands at 72 k-points): 25 s on 4 vCPUs (Intel Xeon).", "r²SCAN single point with band energies, 4 runs (11 atoms, 45 k-points): from 18 s (bands at 209 k-points) to 46 s (bands at 320 k-points) on 16 vCPUs (Intel Xeon), summing to 2.0 min.", "BoltzTraP2, band interpolation and Boltzmann transport (11 atoms, 9 bands, 529 irreducible k-points): 10 s on 4 vCPUs (AMD EPYC).", "Together these used 34 vCPU-minutes."]}}